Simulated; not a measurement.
{"formula": "BaEuPBr", "space_group": "R3m", "property": "Mössbauer parameters", "of": {"nucleus": "151Eu"}, "method": {"name": "r²SCAN+rVV10", "program": "dft", "known_error": "In our tests its isomer shifts missed 26 measured ones by 1.3 mm/s on average, of a range of 14."}, "notes": ["The parameters are for atoms at rest. Velocities are for the γ ray of 21.54 keV. The coupling is eQVzz, for the ground level's tabulated quadrupole moment Q of +903 mb (Stone, IAEA, INDC(NDS)-0833, 2021).", "The isomer shift is against EuF₃, from the density at the nucleus by a straight line that is fitted to the measured shifts of 26 sites. It spreads the shifts of Eu(II) about half as widely again as they are measured. For Eu(III) it has held only in oxides and a fluoride. Beside Cl and Br, r²SCAN left that ion partly divalent, and its shift 4 mm/s too low. We haven't compared this nucleus's calculated couplings with measured ones.", "Spin–orbit coupling is left out, which can move the gradients at and beside Eu. In our tests it moved some heavy elements' by next to nothing, and Bi's in Bi₂Se₃ by over half.", "The gradients are those of the magnetic state, whose order, uneven filling of the orbitals or slight distortion can give a site a gradient or an asymmetry that the structure's symmetry forbids.", "In a metal, Eu that is really trivalent or of intermediate valence can come out too nearly divalent, with a shift that is several mm/s too low.", "The remaining notes are on the crystal's structure and ground state.", "r²SCAN can make the volume of a compound of divalent Eu 5% too small."], "caution": "The crystal's structure or ground state is in some doubt; see the notes after the results.", "values": {"sites": {"Eu": {"isomer_shift_mm_per_s": -10.5, "quadrupole_coupling_mm_per_s": 10.71, "Vzz_1e21_V_per_m2": 8.52, "asymmetry": 0, "Vzz_axis": "along c"}}}, "structure": {"cell": {"a": 4.468, "c": 22.509}, "sites": [["Ba", "3a", 0, 0, 0], ["Eu", "3a", 0, 0, 0.477], ["P", "3a", 0, 0, 0.746], ["Br", "3a", 0, 0, 0.2324]], "relaxed_in": "r²SCAN+rVV10", "starting_structure": "a calculated one from the Open Quantum Materials Database"}, "ground_state": {"method": "r²SCAN+rVV10", "program": "dft", "energy_above_hull_meV_per_atom": 23, "magnetic_order": "ferromagnetic", "kind_of_order_is_decided_in_this_method": false}, "notes_on_the_results": {"notes": ["No hyperfine field is given, since in our tests at Eu and Gd its contact part was 3 to 8 times the whole measured field.", "The remaining notes are on the crystal's structure and ground state.", "The magnetic order is undecided, since the lowest states are too close to rank with confidence.", "r²SCAN puts europium's filled 4f states too high, which often closes a gap, and then makes its magnetic order unreliable. In that functional the crystal's electrons nearly fill whole bands, so the real one may well be a semiconductor.", "r²SCAN+rVV10 can choose the wrong magnetic order in a metal."]}, "run_times": {"this_property": ["r²SCAN+rVV10 single point with electric field gradients, 2 runs (4 atoms, spin-polarised): 71 s (2,916 k-points) and 2.9 min (8,788 k-points) on 16 vCPUs (Intel Xeon)."]}}